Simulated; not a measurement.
{"formula": "Sc3GaTe6", "space_group": "Cmc2_1", "property": "self-trapping of a carrier as a small polaron", "of": {"carrier": "electron"}, "method": {"name": "r²SCAN+rVV10 supercell at one k-point, searched from several distortions in PBEsol, with the carrier's self-interaction avoided by taking its energy from an orbital of the distorted, neutral cell and its forces from a run with a twentieth of it", "program": "VASP 6.6.1, with our DFT code for the permittivities", "known_error": "In 34 cases in oxides and halides, of which only three were free holes, it agreed with measurement on whether a carrier traps itself."}, "notes": ["A starting distortion around a single atom was calculated for Sc and Ga, and for no other element.", "Only a few of the crystal's bonds and sites were distorted, so a trap elsewhere isn't ruled out.", "The values leave out spin–orbit coupling.", "The remaining notes are on the crystal's structure and ground state.", "Without spin–orbit coupling, a narrow gap in r²SCAN+rVV10 of a compound of Sb, Te, Hg or Tl can be too wide as well as too narrow."], "structure": {"cell": {"a": 11.577, "b": 14.314, "c": 6.951}, "sites": [["Sc", "4a", 0, 0.0924, 0], ["Sc", "8b", 0.1815, 0.4036, 0.11], ["Ga", "4a", 0, 0.2938, 0.6392], ["Te", "4a", 0, 0.2793, 0.267], ["Te", "4a", 0, 0.462, 0.7975], ["Te", "8b", 0.1648, 0.039, 0.3017], ["Te", "8b", 0.1721, 0.225, 0.8374]], "relaxed_in": "r²SCAN+rVV10", "starting_structure": "a calculated one from the Alexandria database"}, "values": {"trapping_energy_eV": 0.0}, "ground_state": {"method": "r²SCAN+rVV10", "program": "our DFT code", "energy_above_hull_meV_per_atom": 108, "magnetic_order": "none"}, "notes_on_the_results": {"notes": ["The supercell has 60 atoms, and its images lie 11.5 Å apart. In that cell, at one mean-value k-point, away from Γ, VASP relaxed four starting distortions with PBEsol, in which none bound the electron, and then the likeliest of them with r²SCAN+rVV10. In r²SCAN+rVV10, at that k-point, the undistorted cell's lowest empty orbital is 56% on Sc, 23% on Te and 21% on Ga, counting only what lies within spheres about the atoms, which would miss much of it if it is s-like.", "No self-trapped electron was found. From the likeliest starting structure it spread too far to count as localised in both functionals, even when the forces that it exerts on the atoms were artificially increased. So the trapping energy is given as 0. A large polaron, wider than the cell, isn't ruled out."]}, "run_times": {"this_property": ["Our DFT code, r²SCAN single point, 2 runs (20 atoms): 39 s (16 k-points) and 1.7 min (64 k-points) on 4 vCPUs (Intel Xeon).", "Our DFT code, r²SCAN single point with band energies, 2 runs (20 atoms, 48 k-points): 62 s (bands at 20 k-points) and 2.0 min (bands at 67 k-points) on 16 vCPUs (AMD EPYC).", "Our DFT code, r²SCAN single point with band energies (20 atoms, 48 k-points, bands at 7 k-points): 2.2 min on 4 vCPUs (Intel Xeon).", "Our DFT code, r²SCAN DFPT Γ-point phonons, permittivity and Born charges with their ground state (20 atoms, 64 k-points, 240-point k-mesh for the field's response in a reduced basis): 1.9 h on 16 vCPUs (AMD EPYC)."]}}